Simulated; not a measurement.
{"formula": "Mg2Ge", "space_group": "Fm-3m", "property": "the band gap in LAK, TASK, mTASK or HLE17, semilocal stand-ins for a hybrid", "method": {"name": "a meta-GGA made for gaps, starting from the crystal as relaxed in r²SCAN", "program": "VASP 6.6.1", "settings": {"functional": "TASK"}, "run_in": "TASK", "in_general": "Each meta-GGA is self-consistent on the ground state's structure and magnetic order, without spin–orbit coupling. In our tests against measured gaps, mean errors for s–p semiconductors and wide-gap insulators were: TASK +0.1 and −0.5 eV, mTASK +0.4 and +0.5, LAK −0.2 and −2.4, HLE17 −0.3 and −1.7, and r²SCAN −0.6 and −2.5. All were low for oxides with empty d shells, and TASK averaged −0.7 in oxides and fluorides. VASP gives the levels, and our own scripts find the band edges. Any check in GPAW calls Libxc through a wrapper of our own for LAK and HLE17, and makes some of its PAW files afresh."}, "structure": {"cell": {"a": 6.367}, "sites": [["Mg", "8c", 0.25, 0.25, 0.25], ["Ge", "4a", 0, 0, 0]], "relaxed_in": "r²SCAN", "starting_structure": "a measured one from the Crystallography Open Database"}, "values": {"band_gap_in_TASK_in_eV": 0.85, "excess_of_the_least_direct_gap_over_the_band_gap_in_TASK_in_eV": 1.82}, "notes_on_the_results": {"notes": ["Band gap in TASK, by VASP, on the structure that r²SCAN gave: 0.85 eV, indirect, from Γ to X. The least direct gap is 2.67 eV, at Γ.", "Band gap in r²SCAN itself, by our DFT code in the ground state: 0.44 eV, indirect, from Γ to X."]}, "run_times": {"this_calculation": ["VASP, TASK ground state and band-edge search (3 atoms, 7×7×7 k-mesh): 43 s on 16 vCPUs (AMD EPYC)."]}}